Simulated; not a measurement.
{"material": "monolayer HfS₂ on Ir(111)", "family": "contacts to monolayer semiconductors", "design": {"channel": "HfS2", "contact": "Ir", "face": null}, "system": "monolayer HfS₂ on Ir(111)", "channel": "HfS₂", "contact": "Ir", "contact_structure": "fcc", "contact_face": "(111)", "method": "One unstrained sheet on a slab of the contact, relaxed in r²SCAN+rVV10 by our DFT code, with 0.1 eV of Gaussian smearing, from a structure that the learned potential PET-MAD had chosen and relaxed. The free sheet's HSE06 band edges, with spin–orbit shifts from r²SCAN in VASP, are placed by the electrostatic potential at the sheet's innermost atoms. The values are the cells' weighted mean.", "check_against_measurements": {"summary": "Against published spectra of 18 monolayers on clean conductors (such as those of Bruix et al.), hole barriers were 0.20 eV off (root mean square, and 0.64 at worst), and the change from one channel to another 0.13 eV off, while three monolayer transistors' electron barriers (Xing et al. and Liu et al.) were 0.16 to 0.63 eV under the calculated ones. The change from one contact to another is much less sure: in those spectra it was 0.23 eV off, no better than predicting no change (0.20), and in devices, mostly of thicker flakes that were calculated as one sheet, it was 0.34 eV off against 0.42, a gain that rests on one laboratory's series, with only 5 of 14 large calculated changes measured at half their size or more. One more measured contact gave no result, as its relaxation didn't settle. A later comparison, with one spectrum each of MoSSe, WSSe, PtTe₂, phosphorene, arsenene and PbI₂ (such as that of Sakano et al.), was worse: their hole barriers were 0.38 eV off (0.73 for phosphorene), and a change of channel 0.41 eV, against 0.73 for predicting none. Beyond those, only the dichalcogenides of Mo and W, PtSe₂, InSe and GaSe were compared. The other properties, the metallic compounds and most of the other contacts weren't.", "properties": {"electron barrier": {"bar": "missed, with an error of 0.23 eV in a change of contact in spectra, against 0.20 for predicting no change, though it met the bar in devices and, over all the spectra, for a change of channel", "least_change_taken_as_resolved": "0.45 eV"}, "hole barrier": {"bar": "missed, with an error of 0.23 eV in a change of contact in spectra, against 0.20 for predicting no change, though it met the bar in devices and, over all the spectra, for a change of channel", "least_change_taken_as_resolved": "0.45 eV"}}, "failed": {"a barrier's change between two contacts, against spectra": "an error in a change of 0.23 eV, against a bar of 0.40 and 0.20 for predicting no change, though it beat that against devices"}}, "limits": "This is an ideal, clean and static contact to an undoped sheet, unlike a metal that is evaporated straight onto one. The free sheet's edges are moved rigidly, which leaves out the contact's screening of the gap and the mixing of their states. Barriers read from transistors can be far lower. Only pure Fe, Co and Ni have spin, and no charge density wave is looked for, though a contact's free top layer can relax into one. The sheet can shift one thin slab's work function by up to about 0.3 eV.", "caution": "Some of these results are doubtful; see the notes after them.", "definitions": "The electron barrier is the sheet's conduction edge less the Fermi level, and the hole barrier the Fermi level less its valence edge. The spacing is between the two facing planes of atoms. The work of separation parts the two without letting either relax.", "free_sheet": {"structure": "1T", "lattice_A": [3.633, 3.633], "ionisation_energy_eV": 6.946, "electron_affinity_eV": 4.893}, "values": {"electron_barrier_eV": 0.568, "hole_barrier_eV": 1.485, "work_function_of_slab_underside_eV": 5.6, "vacuum_level_change_on_adding_sheet_eV": -0.358, "rigid_work_of_separation_J_per_m2": 1.25, "spacing_between_outer_planes_A": 2.207}, "cells": [{"contact_thickness": "4 planes", "contact_strains": [0.0132, 0.0132], "area_A2": 45.73, "weight": 0.5, "values": {"electron_barrier_eV": 0.553, "hole_barrier_eV": 1.5, "work_function_of_slab_underside_eV": 5.582, "vacuum_level_change_on_adding_sheet_eV": -0.35, "rigid_work_of_separation_J_per_m2": 1.179, "spacing_between_outer_planes_A": 2.212}, "largest_force_eV_per_A": 0.018, "structure_from_learned_potential": {"cell_A": [[7.266, 0.0, 0.0], [-3.633, 6.293, 0.0], [0.0, 0.0, 25.775]], "symbols": ["Hf", "S", "S", "Hf", "S", "S", "Hf", "S", "S", "Hf", "S", "S", "Ir", "Ir", "Ir", "Ir", "Ir", "Ir", "Ir", "Ir", "Ir", "Ir", "Ir", "Ir", "Ir", "Ir", "Ir", "Ir", "Ir", "Ir", "Ir", "Ir", "Ir", "Ir", "Ir", "Ir", "Ir", "Ir", "Ir", "Ir"], "positions_A": [[6.525, 0.093, 17.259], [6.537, 2.172, 18.773], [8.297, 1.17, 15.751], [4.666, 3.279, 17.528], [4.695, 5.45, 18.775], [6.332, 4.351, 15.88], [10.128, 0.189, 17.248], [10.036, 2.214, 18.769], [12.031, 1.3, 15.881], [8.243, 3.257, 17.241], [8.297, 5.37, 18.651], [10.172, 4.188, 15.884], [-0.004, -0.001, 13.488], [2.6, 0.9, 13.486], [0.515, 2.71, 13.482], [-1.52, 4.478, 13.587], [5.153, 1.775, 13.587], [3.11, 3.641, 13.59], [1.038, 5.397, 13.446], [2.595, 5.094, 11.329], [-2.076, 5.993, 11.329], [-0.519, 1.498, 11.329], [4.671, 3.296, 11.329], [4.152, 0.599, 11.329], [2.076, 2.397, 11.329], [0.0, 4.195, 11.329], [1.557, 3.896, 9.159], [4.152, 4.795, 9.159], [5.709, 0.3, 9.159], [3.633, 2.098, 9.159], [-0.519, 5.694, 9.159], [1.038, 1.199, 9.159], [-1.038, 2.997, 9.159], [0.519, 2.697, 7.0], [3.114, 3.596, 7.0], [1.038, 5.394, 7.0], [2.595, 0.899, 7.0], [-1.557, 4.495, 7.0], [-3.633, 6.293, 7.0], [5.19, 1.798, 7.0]]}, "structure_after_dft": {"cell_A": [[7.266, 0.0, 0.0], [-3.633, 6.293, 0.0], [0.0, 0.0, 25.775]], "symbols": ["Hf", "S", "S", "Hf", "S", "S", "Hf", "S", "S", "Hf", "S", "S", "Ir", "Ir", "Ir", "Ir", "Ir", "Ir", "Ir", "Ir", "Ir", "Ir", "Ir", "Ir", "Ir", "Ir", "Ir", "Ir", "Ir", "Ir", "Ir", "Ir", "Ir", "Ir", "Ir", "Ir", "Ir", "Ir", "Ir", "Ir"], "positions_A": [[6.539, 0.09, 17.092], [6.582, 2.162, 18.668], [8.305, 1.2, 15.548], [4.671, 3.297, 17.577], [4.698, 5.52, 18.668], [6.266, 4.339, 15.839], [10.148, 0.225, 17.093], [9.999, 2.209, 18.668], [12.042, 1.394, 15.839], [8.226, 3.283, 17.092], [8.304, 5.394, 18.488], [10.237, 4.158, 15.839], [-0.028, 0.003, 13.559], [2.606, 0.874, 13.559], [0.535, 2.718, 13.56], [-1.521, 4.476, 13.57], [5.155, 1.776, 13.57], [3.112, 3.637, 13.57], [1.038, 5.394, 13.491], [2.595, 5.094, 11.377], [-2.076, 5.993, 11.377], [-0.519, 1.498, 11.377], [4.671, 3.296, 11.377], [4.152, 0.599, 11.377], [2.076, 2.397, 11.377], [0.0, 4.195, 11.377], [1.557, 3.896, 9.207], [4.152, 4.795, 9.207], [5.709, 0.3, 9.207], [3.633, 2.098, 9.207], [-0.519, 5.694, 9.207], [1.038, 1.199, 9.207], [-1.038, 2.997, 9.207], [0.519, 2.697, 7.054], [3.114, 3.596, 7.054], [1.038, 5.394, 7.054], [2.595, 0.899, 7.054], [-1.557, 4.495, 7.054], [-3.633, 6.293, 7.054], [5.19, 1.798, 7.054]]}}, {"contact_thickness": "5 planes", "contact_strains": [0.0132, 0.0132], "area_A2": 45.73, "weight": 0.5, "values": {"electron_barrier_eV": 0.584, "hole_barrier_eV": 1.47, "work_function_of_slab_underside_eV": 5.618, "vacuum_level_change_on_adding_sheet_eV": -0.365, "rigid_work_of_separation_J_per_m2": 1.321, "spacing_between_outer_planes_A": 2.202}, "largest_force_eV_per_A": 0.017, "structure_from_learned_potential": {"cell_A": [[7.266, 0.0, 0.0], [-3.633, 6.293, 0.0], [0.0, 0.0, 27.988]], "symbols": ["Hf", "S", "S", "Hf", "S", "S", "Hf", "S", "S", "Hf", "S", "S", "Ir", "Ir", "Ir", "Ir", "Ir", "Ir", "Ir", "Ir", "Ir", "Ir", "Ir", "Ir", "Ir", "Ir", "Ir", "Ir", "Ir", "Ir", "Ir", "Ir", "Ir", "Ir", "Ir", "Ir", "Ir", "Ir", "Ir", "Ir", "Ir", "Ir", "Ir", "Ir", "Ir", "Ir", "Ir"], "positions_A": [[0.321, 5.502, 19.46], [0.328, 7.578, 20.986], [2.096, 6.59, 17.965], [-1.542, 8.689, 19.744], [-1.515, 10.862, 20.987], [0.123, 9.761, 18.094], [3.92, 5.599, 19.464], [3.83, 7.624, 20.988], [5.822, 6.712, 18.096], [2.036, 8.669, 19.465], [2.094, 10.786, 20.864], [3.962, 9.592, 18.096], [0.006, 0.0, 15.704], [2.56, 0.876, 15.804], [0.518, 2.742, 15.804], [-1.556, 4.497, 15.662], [5.188, 1.81, 15.698], [3.154, 3.578, 15.802], [1.032, 5.389, 15.699], [2.595, 5.094, 13.561], [-2.076, 5.993, 13.561], [-0.519, 1.498, 13.561], [4.671, 3.296, 13.561], [4.152, 0.599, 13.561], [2.076, 2.397, 13.561], [0.0, 4.195, 13.561], [1.557, 3.896, 11.356], [4.152, 4.795, 11.356], [5.709, 0.3, 11.356], [3.633, 2.098, 11.356], [-0.519, 5.694, 11.356], [1.038, 1.199, 11.356], [-1.038, 2.997, 11.356], [0.519, 2.697, 9.147], [3.114, 3.596, 9.147], [1.038, 5.394, 9.147], [2.595, 0.899, 9.147], [-1.557, 4.495, 9.147], [-3.633, 6.293, 9.147], [5.19, 1.798, 9.147], [-0.519, 1.498, 7.0], [2.076, 2.397, 7.0], [0.0, 4.195, 7.0], [-2.076, 5.993, 7.0], [4.671, 3.296, 7.0], [2.595, 5.094, 7.0], [4.152, 0.599, 7.0]]}, "structure_after_dft": {"cell_A": [[7.266, 0.0, 0.0], [-3.633, 6.293, 0.0], [0.0, 0.0, 27.988]], "symbols": ["Hf", "S", "S", "Hf", "S", "S", "Hf", "S", "S", "Hf", "S", "S", "Ir", "Ir", "Ir", "Ir", "Ir", "Ir", "Ir", "Ir", "Ir", "Ir", "Ir", "Ir", "Ir", "Ir", "Ir", "Ir", "Ir", "Ir", "Ir", "Ir", "Ir", "Ir", "Ir", "Ir", "Ir", "Ir", "Ir", "Ir", "Ir", "Ir", "Ir", "Ir", "Ir", "Ir", "Ir"], "positions_A": [[0.315, 5.474, 19.261], [0.361, 7.548, 20.856], [2.069, 6.592, 17.731], [-1.561, 8.689, 19.801], [-1.533, 10.926, 20.856], [0.008, 9.73, 18.043], [3.918, 5.63, 19.259], [3.755, 7.596, 20.855], [5.821, 6.81, 18.042], [1.982, 8.672, 19.259], [2.071, 10.787, 20.654], [4.02, 9.529, 18.043], [0.014, -0.027, 15.767], [2.564, 0.877, 15.776], [0.517, 2.736, 15.776], [-1.556, 4.495, 15.7], [5.208, 1.822, 15.77], [3.15, 3.579, 15.777], [1.01, 5.396, 15.77], [2.595, 5.094, 13.596], [-2.076, 5.993, 13.596], [-0.519, 1.498, 13.596], [4.671, 3.296, 13.596], [4.152, 0.599, 13.596], [2.076, 2.397, 13.596], [0.0, 4.195, 13.596], [1.557, 3.896, 11.399], [4.152, 4.795, 11.399], [5.709, 0.3, 11.399], [3.633, 2.098, 11.399], [-0.519, 5.694, 11.399], [1.038, 1.199, 11.399], [-1.038, 2.997, 11.399], [0.519, 2.697, 9.208], [3.114, 3.596, 9.208], [1.038, 5.394, 9.208], [2.595, 0.899, 9.208], [-1.557, 4.495, 9.208], [-3.633, 6.293, 9.208], [5.19, 1.798, 9.208], [-0.519, 1.498, 7.059], [2.076, 2.397, 7.059], [0.0, 4.195, 7.059], [-2.076, 5.993, 7.059], [4.671, 3.296, 7.059], [2.595, 5.094, 7.059], [4.152, 0.599, 7.059]]}}], "notes_on_the_results": {"notes": ["the sheet is chemically bound, by over 1 J/m², so mixed states may lie in its gap, and the barriers only say where the free sheet's edges would lie"]}, "run_times": ["starting structure from the learned potential PET-MAD, 2 runs (40 to 47 atoms): 31 to 39 s each on 16 vCPUs (AMD EPYC, Intel Xeon).", "r²SCAN+rVV10 relaxation in our DFT code, 2 runs (40 to 47 atoms): 191 to 328 s each on 16 vCPUs (AMD EPYC).", "r²SCAN+rVV10 single point in our DFT code, 2 runs (40 to 47 atoms): 319 to 354 s each on 16 vCPUs (AMD EPYC, Intel Xeon).", "r²SCAN+rVV10 single points on the whole and its two parts in our DFT code, 2 runs (40 to 47 atoms): 76 to 83 s each on 16 vCPUs (AMD EPYC)."]}